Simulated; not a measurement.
{"what": "The passage of one Hf atom through monolayer 1H-WSe₂ with one Se vacancy in the upper face.", "series": ["Metals through monolayer 1H-WSe₂ with one Se vacancy in the upper face (the metal changes)", "Hf through openings in monolayer 1H-WSe₂ (the opening changes)", "Hf through sheets with one chalcogen vacancy in the upper face (the sheet changes)"], "method": "Plane-wave PAW DFT in our DFT code, with a smooth cutoff about 450 eV, Gaussian smearing of 0.01 eV, a dipole correction and a search for lower electronic states at each minimum and top. Structures, and every value that names no other method, are from r²SCAN+rVV10 on Γ alone, at its own lattice constant. The values of HSE06+rVV10, rev-vdW-DF2, RPBE are single points at those structures, and not their own minima or saddles. HSE06's rVV10 has our DFT code's own fitted damping. RPBE has no dispersion. Each value under energies includes the change that r²SCAN+rVV10 gave on a Γ-centred 3×3 k-mesh. The periodic cell is neutral, with one guest, and the sheet free-standing, with no substrate, metal film or field. Energies are static, with no zero-point or thermal terms, and with collinear spin and no spin–orbit coupling.", "search": "The learned potential PET-MAD-S 1.6 proposed the structures: it dropped the atom on up to ten spots of each face (or of one, where they're alike) and put it at 16 random places in the sheet, all within 2.5 Å of the defect's middle, and relaxed 11 ways through, of which 3 had their minima relaxed in DFT. The minima and tops given here were then relaxed in r²SCAN+rVV10, with every atom free and the cell fixed, the tops by a climbing elastic band. The atom was also dropped into the widest channel in r²SCAN+rVV10 itself. The path is the lowest over all those hops, which may be joined through copies by symmetry. Hops that looked far lower than the highest weren't climbed. No path was tried on which the atom stays behind in place of one of the sheet's, so a lower route may exist.", "lab_check": "The barriers are unchecked, as we found no measured one for a metal's passage through a known opening. Against related measurements, mostly on supported sheets or bulk crystals, r²SCAN+rVV10 missed two of our marks. Taking a top under the free atom's energy plus 0.3 eV as passable, it gave 4 of 5 reported outcomes (3 of them inferred with DFT's help), but not the only one that was blocked, Au at bilayer silica. For K on graphene it gave a binding 46% (0.46 eV) stronger, and a height just over 7% lower, than those on graphite, against marks of 25% and 7%. It met our marks on 6 bond lengths in graphene's holes (1.2% off on average; 4 are EXAFS fits of N-doped carbon powders) and on adatoms' sites and magnetism (5 of 6 right, but not Co's site).", "known_errors": "The search can miss a lower path or minimum. A second one, with other random starts and twice the effort, moved 5 of 58 random cases' barriers by over 0.1 eV: one down by 0.4 eV (53%), and four up by 8 to 14%. Another learned potential led DFT to a barrier over 0.1 eV lower in 2 of 27 (by 4 to 5%), and to such a deeper minimum in 1 of 28 (by 7% of its binding). Cells about twice as large moved 10 barriers by 0.05 eV on average (1.5% of their mean, but 45% of the smallest), and their binding energies by up to 7%, though the cases that depend most on the k-mesh weren't among them. In 4 cases VASP, on the same structures, differed by up to 0.02 eV in the barrier (at most 8%) and up to 0.13 eV in the binding energy (29% of that one).", "definitions": "A minimum counts if the guest has pulled none of the sheet's atoms from its place and lies within 3.3 Å of the defect's axis, or else only where no other was found. A landing is the lowest such one that an atom dropped from that side relaxed into, which can lie within the sheet, or at which the proposed paths stopped at over 2.2 Å from the middle on that side, if the way from there has the same top. A barrier is the path's top over that landing, so it leaves out the energy to get away again afterwards. The binding energy is the free atom's and the empty sheet's, less that of the deepest minimum that counts, which needn't lie on the path. A height is over the sheet's middle plane, as that lies about the atom. The solid metal is hcp Hf.", "empty_sheet": {"cell": "W27Se53", "unstrained_lattice_constant_A": 3.299, "faces_are_alike": false, "widest_straight_channel_radius_to_the_nuclei_A": 1.81, "cell_moment_muB": {"r²SCAN+rVV10": 0.0, "HSE06+rVV10": 0.0, "rev-vdW-DF2": 0.0, "RPBE": 0.0}, "highest_filled_and_lowest_empty_level_from_the_upper_vacuum_eV": {"r²SCAN+rVV10": [-5.37, -4.03], "HSE06+rVV10": [-5.6, -3.85]}, "about": "This is the lowest form that was found from starts near the plain cut. One whose atoms have hopped to other sites could be lower.", "largest_move_as_the_opening_relaxed_A": 0.21}, "free_atom_moment_muB": {"r²SCAN+rVV10": 2.0, "HSE06+rVV10": 2.0, "rev-vdW-DF2": 2.0, "RPBE": 2.0}, "outcome": "On the way from below the atom meets a trap, out of which it has to climb about 3.2 eV in r²SCAN+rVV10, more than the barrier from that side. In r²SCAN+rVV10 the cell's moment is 0 μB at the upper landing and 2 at the top, so the barrier assumes that the spin changes freely on the way. In r²SCAN+rVV10 the opening holds the atom 4.8 eV more tightly than the perfect sheet does, so getting away costs more than passing.", "energies": {"barrier_from_above_eV": {"r²SCAN+rVV10": 4.54, "HSE06+rVV10": 4.86, "rev-vdW-DF2": 4.47, "RPBE": 4.3}, "barrier_from_below_eV": {"r²SCAN+rVV10": 0.28, "HSE06+rVV10": 0.33, "rev-vdW-DF2": 0.17, "RPBE": 0.28}, "binding_energy_eV": {"r²SCAN+rVV10": 6.54, "HSE06+rVV10": 6.74, "rev-vdW-DF2": 6.26, "RPBE": 5.37}, "top_over_the_free_atom_eV": {"r²SCAN+rVV10": -1.99, "HSE06+rVV10": -1.89, "rev-vdW-DF2": -1.8, "RPBE": -1.08}, "deepest_minimum_over_the_solid_metal_eV": {"r²SCAN+rVV10": 0.15}, "top_over_the_solid_metal_eV": {"r²SCAN+rVV10": 4.69}, "deepest_minimum_over_an_adatom_on_the_perfect_sheet_eV": {"r²SCAN+rVV10": -4.76, "HSE06+rVV10": -5.1, "rev-vdW-DF2": -4.62, "RPBE": -4.39}, "top_over_an_adatom_on_the_perfect_sheet_eV": {"r²SCAN+rVV10": -0.22, "HSE06+rVV10": -0.24, "rev-vdW-DF2": -0.15, "RPBE": -0.09}}, "agreement": {"barrier_from_above": "The 4 functionals span 0.56 eV (12% of r²SCAN+rVV10's value), and agree on the sign.", "binding_energy": "The 4 functionals span 1.37 eV (21% of r²SCAN+rVV10's value), and agree on the sign.", "top_over_the_free_atom": "The 4 functionals span 0.91 eV (46% of r²SCAN+rVV10's value), and agree on the sign."}, "rates": {"about": "log₁₀ of the passages a second of an atom at the upper landing, by Arrhenius's law with an assumed, and not calculated, attempt frequency of 10¹³ per second. It leaves out getting away on the far side, and the atom's leaving by easier ways.", "at_100_C": {"r²SCAN+rVV10": -48.3, "HSE06+rVV10": -52.6, "rev-vdW-DF2": -47.4, "RPBE": -45.1, "spread_in_decades": 7.6}, "at_400_C": {"r²SCAN+rVV10": -21.0, "HSE06+rVV10": -23.4, "rev-vdW-DF2": -20.5, "RPBE": -19.2, "spread_in_decades": 4.2}}, "landing_from_above": {"height_A": 1.96, "nearest_neighbours_A": {"W": [2.7, 2.7, 2.7]}, "guest_hirshfeld_moment_muB": 0.0, "guest_bader_charge_e": 1.24, "largest_move_of_a_sheet_atom_A": 0.11, "cell_moment_muB": {"r²SCAN+rVV10": 0.0, "HSE06+rVV10": 0.0, "rev-vdW-DF2": 0.0, "RPBE": 0.0}, "highest_filled_and_lowest_empty_level_from_the_upper_vacuum_eV": {"r²SCAN+rVV10": [-4.89, -3.42], "HSE06+rVV10": [-5.14, -3.27]}}, "landing_from_below": {"height_A": -3.41, "nearest_neighbours_A": {"Se": [2.61, 2.62, 2.62], "W": [3.4]}, "guest_hirshfeld_moment_muB": 2.07, "guest_bader_charge_e": 0.97, "largest_move_of_a_sheet_atom_A": 0.11, "cell_moment_muB": {"r²SCAN+rVV10": 4.0, "HSE06+rVV10": 4.0, "rev-vdW-DF2": 4.0, "RPBE": 4.0}, "highest_filled_and_lowest_empty_level_from_the_upper_vacuum_eV": {"r²SCAN+rVV10": [-4.58, -4.05], "HSE06+rVV10": [-4.85, -3.89]}}, "top_of_the_path": {"height_A": -3.09, "nearest_neighbours_A": {"Se": [2.45, 2.53, 2.54], "W": [3.19]}, "guest_hirshfeld_moment_muB": 1.36, "guest_bader_charge_e": 1.25, "sheet_bonds_opened": ["Se–W from 2.52 to 3.18 Å"], "largest_move_of_a_sheet_atom_A": 0.47, "cell_moment_muB": {"r²SCAN+rVV10": 2.0, "HSE06+rVV10": 2.0, "rev-vdW-DF2": 2.0, "RPBE": 2.0}, "highest_filled_and_lowest_empty_level_from_the_upper_vacuum_eV": {"r²SCAN+rVV10": [-4.6, -4.24], "HSE06+rVV10": [-4.84, -4.14]}, "energy_of_bending_the_sheet_alone_eV": 1.82}, "path": {"about": "From above to below, in r²SCAN+rVV10, without the finer mesh. Energies count from the landing from above, and the images' include the smearing's entropy.", "steps": [{"minimum_eV": 0.0, "height_A": 1.96, "nearest_neighbours_A": {"W": [2.7, 2.7, 2.7]}}, {"hop": "climbed", "top_eV": 4.33, "images_height_A": [1.96, 1.34, 0.72, 0.12, -0.78, -1.51, -1.88, -2.18, -2.3], "images_eV": [0.0, 1.71, 2.89, 2.97, 4.0, 4.16, 4.36, 2.6, 2.03], "images_cell_moment_muB": [0, 0, 0, 0, 0, 0, 0, 0, 0]}, {"minimum_eV": 2.03, "height_A": -2.3, "nearest_neighbours_A": {"Se": [2.36, 2.73, 2.74], "W": [2.81, 2.81, 3.18]}}, {"hop": "climbed", "top_eV": 4.52, "images_height_A": [-2.3, -2.3, -2.34, -1.26, -0.64, -1.79, -3.09, -3.41], "images_eV": [2.03, 2.11, 3.63, 2.99, 1.76, 3.01, 4.52, 4.25], "images_cell_moment_muB": [0.0, 0.0, 0.0, 0.0, 0.0, 0.0, 2.0, 4.0], "its_dips_relaxed": [{"minimum_eV": 1.14, "height_A": -0.31, "nearest_neighbours_A": {"Se": [2.57, 2.57, 2.62, 2.68, 2.75], "W": [2.58, 3.21, 3.27, 3.28, 3.33, 3.38, 3.4]}}]}, {"minimum_eV": 4.25, "height_A": -3.41, "nearest_neighbours_A": {"Se": [2.61, 2.62, 2.62], "W": [3.4]}}], "crosses_this_far_from_the_axis_A": 1.1}, "structures": {"about": "Cartesian positions in Å, from r²SCAN+rVV10, of the guest and of 24 of the sheet's atoms about its way.", "cell": [[14.846, 8.572, 0.0], [-14.846, 8.572, 0.0], [0.0, 0.0, 17.0]], "empty": ["W 3.27 -1.89 -0.04", "Se 4.90 -2.83 1.66", "W 1.53 0.88 -0.10", "Se 3.18 0.00 1.62", "Se 3.28 0.02 -1.70", "W 4.92 0.96 0.00", "W -1.53 0.88 -0.10", "Se 0.00 0.00 -1.87", "Se -1.59 2.75 1.62", "Se -1.66 2.83 -1.70", "W 0.00 3.77 -0.04", "Se 1.59 2.75 1.62", "Se 1.66 2.83 -1.70", "W 3.29 3.78 0.00", "Se 4.93 2.85 1.68", "Se 4.95 2.86 -1.65", "W -3.27 -1.89 -0.04", "Se -1.59 -2.75 1.62", "Se -1.62 -2.85 -1.70", "W 0.00 -1.77 -0.10", "Se 1.59 -2.75 1.62", "Se 1.62 -2.85 -1.70", "Se -3.18 0.00 1.62", "Se -3.28 0.02 -1.70"], "landing_from_above": ["Hf 0.01 0.00 1.80", "W 3.30 -1.90 -0.05", "Se 4.93 -2.84 1.66", "W 1.62 0.94 -0.15", "Se 3.19 -0.01 1.63", "Se 3.34 -0.03 -1.74", "W 4.92 0.94 0.00", "W -1.62 0.93 -0.15", "Se 0.00 0.00 -1.86", "Se -1.58 2.77 1.63", "Se -1.65 2.91 -1.74", "W 0.00 3.81 -0.05", "Se 1.58 2.77 1.63", "Se 1.65 2.91 -1.74", "W 3.28 3.79 0.00", "Se 4.92 2.84 1.68", "Se 4.95 2.86 -1.65", "W -3.30 -1.90 -0.05", "Se -1.61 -2.75 1.63", "Se -1.70 -2.88 -1.74", "W 0.00 -1.87 -0.15", "Se 1.61 -2.75 1.63", "Se 1.70 -2.88 -1.74", "Se -3.19 -0.01 1.63", "Se -3.34 -0.03 -1.74"], "landing_from_below": ["Hf 1.71 0.98 -3.51", "W 3.26 -1.93 -0.05", "Se 4.90 -2.84 1.66", "W 1.46 0.86 -0.12", "Se 3.14 -0.01 1.58", "Se 3.32 -0.01 -1.71", "W 4.93 0.97 0.00", "W -1.53 0.99 -0.13", "Se -0.08 -0.05 -1.92", "Se -1.60 2.78 1.63", "Se -1.69 2.88 -1.74", "W -0.04 3.79 -0.05", "Se 1.56 2.74 1.58", "Se 1.66 2.88 -1.72", "W 3.30 3.79 0.00", "Se 4.92 2.84 1.69", "Se 4.97 2.87 -1.65", "W -3.25 -1.88 -0.03", "Se -1.55 -2.75 1.60", "Se -1.64 -2.88 -1.70", "W 0.08 -1.84 -0.14", "Se 1.60 -2.78 1.63", "Se 1.66 -2.91 -1.75", "Se -3.15 0.03 1.60", "Se -3.30 0.03 -1.69"], "top_of_the_path": ["Hf 1.83 0.87 -3.25", "W 3.29 -1.96 -0.14", "Se 4.88 -2.83 1.63", "W 1.24 0.84 -0.11", "Se 3.10 0.00 1.43", "Se 3.64 -0.15 -1.95", "W 4.98 0.97 -0.06", "W -1.52 1.01 -0.08", "Se -0.22 -0.04 -2.05", "Se -1.61 2.80 1.67", "Se -1.73 2.90 -1.70", "W -0.07 3.81 -0.02", "Se 1.55 2.72 1.57", "Se 1.61 2.86 -1.69", "W 3.30 3.78 -0.03", "Se 4.91 2.82 1.66", "Se 4.99 2.88 -1.68", "W -3.26 -1.87 -0.02", "Se -1.50 -2.72 1.56", "Se -1.65 -2.88 -1.70", "W 0.11 -1.79 -0.21", "Se 1.61 -2.75 1.56", "Se 1.66 -2.92 -1.81", "Se -3.15 0.03 1.63", "Se -3.33 0.05 -1.65"]}, "run_times": ["relaxation with r²SCAN+rVV10 in our DFT code (3 atoms): 8 s on 8 vCPUs (AMD EPYC).", "starting structures, relaxed by the learned potential PET-MAD-S 1.6 (80 atoms): 46 s on 4 vCPUs (AMD EPYC).", "r²SCAN+rVV10 relaxations in our DFT code, with searches for lower electronic states, 29 runs (80 to 81 atoms): 137 to 2,096 s each on 16 vCPUs (AMD EPYC, AMD EPYC 9755, Intel Xeon).", "a search for resting places and paths, by the learned potential PET-MAD-S 1.6 (81 atoms): 2,160 s on 8 vCPUs (AMD EPYC).", "r²SCAN+rVV10 climbing elastic band in our DFT code, with a search for lower electronic states at its top, 11 runs (81 atoms): 515 to 5,379 s each on 16 vCPUs (AMD EPYC, Intel Xeon).", "single points in our DFT code, with searches for lower electronic states, by r²SCAN+rVV10, rev-vdW-DF2, RPBE, 5 runs (1 to 81 atoms): 75 to 2,181 s each on 16 vCPUs (AMD EPYC, Intel Xeon).", "HSE06+rVV10 single point in our DFT code, started from r²SCAN+rVV10's, with searches for lower electronic states, 3 runs (81 atoms): 1,453 to 3,720 s each on 16 vCPUs (AMD EPYC, Intel Xeon).", "single points in our DFT code, with searches for lower electronic states, by r²SCAN+rVV10 (80 atoms): 668 s on 16 vCPUs (Intel Xeon).", "HSE06+rVV10 single point in our DFT code, started from r²SCAN+rVV10's, with searches for lower electronic states (1 atoms): 18 s on one H200.", "HSE06+rVV10 single point in our DFT code, started from r²SCAN+rVV10's, with searches for lower electronic states (80 atoms): 42 s on one H100.", "r²SCAN+rVV10 relaxation of the solid metal in our DFT code (2 atoms): 29 s on 8 vCPUs (AMD EPYC)."]}